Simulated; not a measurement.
{"formula": "Sr2Zr3O8", "space_group": "C2/m", "property": "point defect", "of": {"defect": "Li on Sr's site"}, "method": {"name": "DD-RSH-CAM supercell at one k-point, with the atoms held where r²SCAN left them after a search in PBEsol, and corrected for its size", "program": "VASP 6.6.1, with our DFT code for the band gap and the permittivities, and pydefect 0.10.1 for the correction", "known_error": "Four deep acceptors' levels were 0.4 to 1.2 eV deeper than measured."}, "notes": ["Charges from +3 to −1 were calculated, in a supercell of 65 atoms whose images lie 10.0 Å apart. There, at one mean-value k-point, away from Γ, VASP relaxed 16 defect structures with PBEsol, and then, with r²SCAN, the best at each charge that the defect held. A relaxation stops, often at its first step in the second functional, once it is predicted to gain under 4 meV more in the first or 8 meV in the second, and that gain is counted. One that runs out of steps may have up to 50 meV left. The size correction (after Kumagai and Oba) uses a static permittivity of 9.8 to 19.8 by axis.", "VASP then ran DD-RSH-CAM on three of the defect's structures and on the perfect cell, with the atoms held. Those are the states that were stable in r²SCAN or might become so, and the hybrid hasn't tested any other charge. The valence-band top is the perfect cell's highest level, moved by r²SCAN's step from its k-point to the true top, and the gap of 7.2 eV is DD-RSH-CAM's by our DFT code. DD-RSH-CAM's share of exact exchange falls from 100% at short range to 27% at long range, which is the inverse of the crystal's electronic permittivity, and is half way between at 0.3 Å. Where a band edge is made of d levels whose shell isn't full, DD-RSH-CAM's gap can be far too wide: by 1 to 3 eV in the monoxides from MnO to NiO (Liu et al., 2020, J. Phys.: Condens. Matter 32, 015502). In our tests it is 0.7 eV too wide in TiO₂, whose shell is empty, and in LiCoO₂, whose cobalt has no moment, it is 6.5 eV where HSE06 gives 4.2.", "This Li has no valence electron left to give once the defect's charge is −1, so at +1 the further holes are on the host's atoms. Only the nearest neighbours are listed, so longer bonds may be left out.", "The remaining notes are on the crystal's structure and ground state.", "The gap in r²SCAN is typically 20 to 30% too narrow, by our tests."], "caution": "Some of these results are doubtful; see the notes after them.", "structure": {"cell": {"a": 11.857, "b": 6.581, "c": 5.492, "beta": 110.93}, "sites": [["Sr", "4i", 0.2801, 0, 0.842], ["Zr", "2a", 0, 0, 0], ["Zr", "4h", 0, 0.2631, 0.5], ["O", "4i", 0.0966, 0, 0.4079], ["O", "4i", 0.3972, 0, 0.5465], ["O", "8j", 0.1037, 0.2163, 0.8916]], "relaxed_in": "r²SCAN", "starting_structure": "a guess, made by putting other elements into a structure that a learned potential had relaxed, and scaling its cell"}, "values": {"host_band_gap_eV": 7.19, "stable_charges": null, "transition_levels": [{"charges": "+1/0", "above_valence_band_eV": null, "below_conduction_band_eV": null}, {"charges": "0/-1", "above_valence_band_eV": 2.24, "below_conduction_band_eV": 4.95}]}, "ground_state": {"method": "r²SCAN", "program": "our DFT code", "energy_above_hull_meV_per_atom": 62, "magnetic_order": "none"}, "notes_on_the_results": {"notes": ["The level (0/−1) lies 2.24 eV above the valence-band top and 4.95 eV below the conduction-band bottom.", "At a charge of −1, it has 3 O at 2.00 to 2.04 Å, where Sr had 6 O at 2.47 to 2.62 Å (of which 3 O are now 3.50 to 3.65 Å away), and lies 1.0 Å off the site. At a charge of 0, with one unpaired electron and 83% of the atoms' spin on one O, it has 3 O at 2.00 to 2.08 Å, where Sr had 6 O at 2.47 to 2.62 Å (of which 3 O are now 3.44 to 3.54 Å away), and lies 0.9 Å off the site. At a charge of +1, it has 4 O at 1.89 to 2.58 Å, where Sr had 6 O at 2.47 to 2.62 Å (of which 2 O are now 3.08 to 3.20 Å away), and lies 0.6 Å off the site, and one O atom has moved 1.4 Å off its site, and two O have formed a bond of 1.51 Å.", "At a charge of +1, DD-RSH-CAM leaves a force of 1.2 eV/Å, net of any in the perfect cell, on an atom, so that state might gain up to some tenths of an eV by relaxing. With self-interaction taken out, the study in r²SCAN traps a hole 1.19 eV from the valence-band top, at a charge of 0. Methods can differ by half an eV or more on such a carrier, even on one structure.", "These further numbers aren't settled. In r²SCAN, states at a charge of +3 and +2 lie up to 0.33 eV below the two that cross at (+1/0). That study leaves them out, since it can't put a further, loosely held hole on the same footing as the trapped first one, and the hybrid hasn't tested those charges. That leaves the list of stable charges and the level (+1/0) unsettled.", "In the study in r²SCAN, the last hole at a charge of +1 is bound hardly more deeply, if at all, than one that traps itself in the perfect crystal, which gains 0.77 eV with its self-interaction avoided. So it may belong or pass to the host, and that charge may not be stable.", "With two or more holes, this defect may have a lower structure than the search found, since two O atoms can then bond, and not every pair was tried. So the values that this is likeliest to change aren't given, and the others are for the structures that were found."]}, "run_times": {"this_property": ["Our DFT code, r²SCAN DFPT permittivity and Born charges with their ground state (13 atoms, 48 k-points, further k-points of its own for the field's response): 11 s on 16 vCPUs (AMD EPYC).", "Our DFT code, RPA@r²SCAN dielectric matrix at one q-point with its ground state (13 atoms, 4 k-points, 835 empty bands, 150 eV screening cutoff): 17 s on 16 vCPUs (AMD EPYC).", "Our DFT code, DD-RSH-CAM single point (13 atoms, 30 k-points): 34 s on 16 vCPUs (AMD EPYC).", "Our DFT code, DD-RSH-CAM's screened stand-in single point with band energies (13 atoms, 30 k-points, bands at 6 k-points): 64 s on 16 vCPUs (AMD EPYC).", "Our DFT code, r²SCAN single point (13 atoms, 48 k-points): 6 s on 4 vCPUs (AMD EPYC).", "Our DFT code, HSE06 single point with band energies (13 atoms, 30 k-points, bands at 6 k-points): 82 s on 16 vCPUs (AMD EPYC).", "Our DFT code, r²SCAN single point with band energies (13 atoms, 100 k-points, bands at 4 k-points): 10 s on 4 vCPUs (AMD EPYC).", "Our DFT code, r²SCAN DFPT Γ-point phonons, permittivity and Born charges with their ground state (13 atoms, 48 k-points, further k-points of its own for the field's response): 20 s on 16 vCPUs (AMD EPYC).", "pydefect, finite-size charge corrections, 27 runs: 2 to 4 s each on 4 vCPUs (AMD EPYC), summing to 64 s.", "Its runs, timed or not, include those on the perfect crystal, and the semilocal search for the defect's structures."]}}